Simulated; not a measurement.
{"formula": "C8H14Cl2Cu2N4S2", "space_group": "P2_1/c", "property": "electric field gradients and quadrupole couplings", "method": {"name": "r²SCAN+rVV10", "program": "dft", "known_error": "In our tests on 74 crystals, 83 quadrupole couplings of various elements lay typically 10% from the measured ones, and within 25% four times in five, though small ones can be far off."}, "notes": ["The gradients are for atoms at rest. Vzz is the tensor's principal value of largest size. A coupling is the size of eQVzz/h, for the isotope's tabulated quadrupole moment Q (Stone, IAEA, INDC(NDS)-0833, 2021). A site's number counts its element's sites in the structure's order.", "Our tests had no ²H, and no ¹⁴N in a molecule. Where water or a CH₃, NH₃ or NH₄ group turns, a measured coupling is an average, and can be far smaller.", "The remaining notes are on the crystal's structure and ground state.", "r²SCAN binds monovalent Cu in halides too weakly against divalent Cu and the metal, by 0.3 to 0.5 eV for each Cu atom in our tests against measurement. So it makes the real CuCl, CuBr and CuI unstable, and halides with less Cu too stable.", "r²SCAN+rVV10 puts Cu's and Ag's filled d levels too high, so such a compound's gap is typically 0.6 to 1.1 eV too narrow, and can close."], "caution": "Some of these results are doubtful; see the notes after them.", "structure": {"cell": {"a": 7.798, "b": 10.694, "c": 11.12, "beta": 129.25}, "sites": [["Cu", "4e", 0.1748, 0.0508, 0.1132], ["C", "4e", 0.2059, 0.506, 0.3394], ["C", "4e", 0.2402, 0.5774, 0.2413], ["C", "4e", 0.3569, 0.5863, 0.899], ["C", "4e", 0.4851, 0.6055, 0.057], ["N", "4e", 0.1844, 0.1156, 0.822], ["N", "4e", 0.3692, 0.0196, 0.3398], ["H", "4e", 0.0934, 0.634, 0.1566], ["H", "4e", 0.1761, 0.1688, 0.8947], ["H", "4e", 0.197, 0.1588, 0.7456], ["H", "4e", 0.2694, 0.5142, 0.1789], ["H", "4e", 0.2429, 0.6576, 0.818], ["H", "4e", 0.3813, 0.6407, 0.3128], ["H", "4e", 0.4722, 0.6914, 0.1025], ["S", "4e", 0.1914, 0.5846, 0.4666], ["Cl", "4e", 0.251, 0.24, 0.5947]], "relaxed_in": "r²SCAN+rVV10", "starting_structure": "a measured one from the Crystallography Open Database"}, "values": {"sites": {"Cu": {"Vzz_1e21_V_per_m2": 4.98, "asymmetry": 0.72, "Vzz_axis": "at 80° to its shortest bond (to N)", "isotope": "63Cu", "quadrupole_coupling_size_MHz": 26.5, "highest_NQR_line_MHz": 14.4}, "C1": {"Vzz_1e21_V_per_m2": 4.06, "asymmetry": 0.42}, "C2": {"Vzz_1e21_V_per_m2": 1.37, "asymmetry": 0.17}, "C3": {"Vzz_1e21_V_per_m2": 2.81, "asymmetry": 0.88}, "C4": {"Vzz_1e21_V_per_m2": 2.96, "asymmetry": 0.9}, "N1": {"Vzz_1e21_V_per_m2": -3.91, "asymmetry": 0.59, "isotope": "14N", "quadrupole_coupling_size_MHz": 1.93, "highest_NQR_line_MHz": 1.73}, "N2": {"Vzz_1e21_V_per_m2": -7.22, "asymmetry": 0.39, "isotope": "14N", "quadrupole_coupling_size_MHz": 3.57, "highest_NQR_line_MHz": 3.03}, "H1": {"Vzz_1e21_V_per_m2": 2.65, "asymmetry": 0.03, "isotope": "2H", "quadrupole_coupling_size_MHz": 0.183, "highest_NQR_line_MHz": 0.139}, "H2": {"Vzz_1e21_V_per_m2": 3.04, "asymmetry": 0.15, "isotope": "2H", "quadrupole_coupling_size_MHz": 0.21, "highest_NQR_line_MHz": 0.165}, "H3": {"Vzz_1e21_V_per_m2": 2.98, "asymmetry": 0.17, "isotope": "2H", "quadrupole_coupling_size_MHz": 0.206, "highest_NQR_line_MHz": 0.163}, "H4": {"Vzz_1e21_V_per_m2": 2.73, "asymmetry": 0.07, "isotope": "2H", "quadrupole_coupling_size_MHz": 0.189, "highest_NQR_line_MHz": 0.144}, "H5": {"Vzz_1e21_V_per_m2": 2.86, "asymmetry": 0.08, "isotope": "2H", "quadrupole_coupling_size_MHz": 0.198, "highest_NQR_line_MHz": 0.152}, "H6": {"Vzz_1e21_V_per_m2": 2.7, "asymmetry": 0.04, "isotope": "2H", "quadrupole_coupling_size_MHz": 0.186, "highest_NQR_line_MHz": 0.141}, "H7": {"Vzz_1e21_V_per_m2": 2.72, "asymmetry": 0.06, "isotope": "2H", "quadrupole_coupling_size_MHz": 0.188, "highest_NQR_line_MHz": 0.144}, "S": {"Vzz_1e21_V_per_m2": 17.4, "asymmetry": 0.47, "isotope": "33S", "quadrupole_coupling_size_MHz": 29.1, "highest_NQR_line_MHz": 15.1}, "Cl": {"Vzz_1e21_V_per_m2": 5.72, "asymmetry": 0.65, "isotope": "35Cl", "quadrupole_coupling_size_MHz": 11.3, "highest_NQR_line_MHz": 6.03}}}, "ground_state": {"method": "r²SCAN+rVV10", "program": "dft", "energy_above_hull_meV_per_atom": 187, "magnetic_order": "none"}, "notes_on_the_results": {"notes": ["By Löwdin's projections, Cu's d orbitals hold 9.76 electrons, and dxy + dx²−y² − (dxz + dyz)/2 − dz² is +0.04, with z along the axis of Vzz. These counts move charge from anions to cations, so they compare only between sites with like neighbours, and to about 0.03 electron. A positive imbalance makes Vzz more positive, but uneven p orbitals, which aren't counted, often outweigh it.", "Where the asymmetry is near 1, Vzz's sign and axis say little."]}, "run_times": {"this_property": ["r²SCAN+rVV10 single point with electric field gradients (64 atoms, 60 k-points): 31 s on 16 vCPUs (AMD EPYC).", "r²SCAN+rVV10 single point (64 atoms, 60 k-points): 36 s on 16 vCPUs (AMD EPYC).", "Together these used 18 vCPU-minutes."]}}